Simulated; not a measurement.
{"formula": "Ca2Ge7O16", "space_group": "P-4b2", "property": "Seebeck coefficient against doping and temperature", "of": {"carriers": "holes"}, "method": {"name": "Boltzmann equation at a constant relaxation time, on HSE06's bands with spin–orbit coupling, as our own script fitted them to its levels and r²SCAN's", "program": "The DFT code and BoltzTraP2 26.3.1", "known_error": "In our only tests with gaps over 1 eV in r²SCAN, on three oxides and TiCoSb, whose gaps reach 2.2 eV, it fell short of all 14 measured coefficients, typically by a third. Our checks add no k-points between the lines that a note describes, so a value can occasionally be off by several times what they show, above all where many bands cross near an edge, as in a supercell."}, "notes": ["Each mass is that of one parabolic band with as many holes and the same conductivity or Seebeck coefficient.", "The values without an axis are for grains of all orientations side by side.", "While one sign of carrier conducts, the coefficient depends on how the relaxation time changes with energy, and not on its length. The second set of values has scattering in proportion to the density of states, which in doped crystals missed measurements by more, nearly always falling short, and sometimes had the wrong sign.", "Doping only moves the Fermi level in the static crystal's bands, which is crude at 10²¹ per cm³. Phonon drag and polarons are left out, and whether the crystal can be so doped or so heated isn't calculated.", "The remaining notes are on the crystal's structure and ground state.", "The gap in r²SCAN is typically 20 to 30% too narrow, by our tests."], "caution": "Some of these results are doubtful; see the notes after them.", "values": {"net_doping_per_cm3": [1e+18, 1e+19, 1e+20, 1e+21], "seebeck_coefficient_microvolt_per_K": {"300 K": [771, 573, 375, 180], "600 K": [842, 644, 445, 249], "900 K": [869, 671, 472, 274]}, "seebeck_coefficient_with_scattering_by_density_of_states_microvolt_per_K": {"300 K": [747, 548, 352, 171], "600 K": [848, 649, 452, 259], "900 K": [885, 687, 488, 291]}, "seebeck_coefficient_by_axis_microvolt_per_K": {"a": {"300 K": [741, 543, 345, 147], "600 K": [804, 605, 407, 210], "900 K": [838, 639, 441, 243]}, "c": {"300 K": [801, 602, 404, 207], "600 K": [865, 666, 468, 270], "900 K": [884, 685, 487, 287]}}, "conductivity_over_relaxation_time_1e18_per_ohm_m_s": {"300 K": [0.0025, 0.025, 0.25, 2.2], "600 K": [0.0018, 0.018, 0.18, 1.7], "900 K": [0.0016, 0.016, 0.16, 1.5]}, "conductivity_over_relaxation_time_by_axis_1e18_per_ohm_m_s": {"a": {"300 K": [0.0019, 0.019, 0.18, 1.5], "600 K": [0.001, 0.01, 0.1, 0.9], "900 K": [0.00075, 0.0074, 0.074, 0.69]}, "c": {"300 K": [0.0038, 0.038, 0.37, 3.6], "600 K": [0.0034, 0.034, 0.34, 3.3], "900 K": [0.0032, 0.032, 0.32, 3.2]}}, "fermi_level_below_the_valence_band_top_eV": {"300 K": [-0.18, -0.12, -0.06, 0.0], "600 K": [-0.41, -0.29, -0.17, -0.05], "900 K": [-0.65, -0.47, -0.29, -0.11]}, "conductivity_mass_in_electron_masses": {"300 K": [11, 11, 11, 13], "600 K": [16, 16, 16, 16], "900 K": [18, 18, 18, 18]}, "seebeck_mass_in_electron_masses": {"300 K": [8.6, 8.6, 8.6, 8.0], "600 K": [7.4, 7.4, 7.4, 7.3], "900 K": [6.1, 6.1, 6.1, 5.9]}, "highest_power_factor_over_relaxation_time_1e10_W_per_m_K2_s": {"300 K": 7.1, "600 K": 11, "900 K": 11}, "doping_at_that_power_factor_per_cm3": {"300 K": 9e+20, "600 K": 1e+21, "900 K": 1e+21}, "seebeck_coefficient_at_that_power_factor_microvolt_per_K": {"300 K": 189, "600 K": 249, "900 K": 274}, "gap_of_these_bands_eV": 5.05}, "structure": {"cell": {"a": 11.372, "c": 4.651}, "sites": [["Ca", "4g", 0.1648, 0.6648, 0], ["Ge", "2d", 0, 0.5, 0.5], ["Ge", "4g", 0.3664, 0.8664, 0], ["Ge", "8i", 0.0666, 0.1875, 0.4904], ["O", "8i", 0.001, 0.3833, 0.2519], ["O", "8i", 0.0279, 0.2806, 0.7759], ["O", "8i", 0.0678, 0.8598, 0.3387], ["O", "8i", 0.1698, 0.2343, 0.2311]], "relaxed_in": "r²SCAN", "starting_structure": "a measured one from the Crystallography Open Database"}, "ground_state": {"method": "r²SCAN", "program": "dft", "energy_above_hull_meV_per_atom": 2, "magnetic_order": "none"}, "notes_on_the_results": {"notes": ["The holes are so heavy that they may hop rather than move in bands, which the calculation assumes.", "The bands are r²SCAN's, corrected by a fit to HSE06's own levels at 34 k-points. Near the edges the fit misses a point that is left out of it by about 2 meV, on average.", "The bands have a gap of 5.05 eV, against a gap of 3.86 eV in r²SCAN with spin–orbit coupling.", "Within 0.3 eV of their top, the valence bands have maxima at a point near k = (0.5, 0.5, 0.2) (2 valleys), at Γ (one valley, 0.04 eV lower), at A (one valley, 0.04 eV lower), at a point near k = (0, 0, 0.21) (2 valleys, 0.05 eV lower) and further off at other points. Here k is in the reciprocal axes of the conventional cell. Valleys with a barrier of under 15 meV between them count as one. Where two bands cross, the interpolation can make the crossing look like a valley.", "The sums count the calculated bands' states within 1.2 eV of the band edges, with BoltzTraP2's limit on the Fermi function's argument (fd._FD_XMAX) set to 60. For the second set, our script finds the mean squared velocity at each energy in bins of 0.005 meV, on up to eight randomly shifted k-meshes.", "BoltzTraP2 interpolated the bands from 152 k-points that symmetry leaves distinct, and misses further points near the edges by about 2 meV. The crystal's lattice planes lie up to 11.4 Å apart, so each k-point near a band edge was put on a line of 12 across the zone, at right angles to those planes. As a check, the sums were repeated with lines of half as many, with other random shifts. That changes the given tables of Seebeck coefficients and conductivities by 5% or less, with a coefficient's size taken as at least 86 μV/K and at most 500.", "The highest power factor is sought among the dopings of 10¹⁷ to 10²¹ per cm³ that give the coefficient the carriers' own sign, and leave the Fermi level within 0.5 eV of the gap. At 600 and 900 K it is still rising at one of those limits."]}, "run_times": {"this_property": ["r²SCAN+SOC single point with band energies, 5 runs (50 atoms, 16 k-points): from 63 s (bands at 4 k-points) to 2.9 min (bands at 29 k-points) on 16 vCPUs, summing to 9.8 min.", "Gaussian-process model of a hybrid's correction to the bands, 3 runs: 1 to 2 s each on 4 vCPUs (Intel Xeon), summing to 4 s.", "HSE06+SOC single point with band energies, 5 runs (50 atoms, 6 k-points, bands at 6 k-points, light settings): 7.5 to 10 min each on 16 vCPUs, summing to 46 min.", "r²SCAN+SOC single point with band energies, 3 runs (50 atoms, 16 k-points): from 2.9 min (bands at 37 k-points) to 8.0 min (bands at 36 k-points) on 16 vCPUs (Intel Xeon), summing to 14 min.", "BoltzTraP2, band interpolation and Boltzmann transport, 2 runs (50 atoms, 64 bands): 49 s (105 irreducible k-points) and 52 s (152 irreducible k-points) on 4 vCPUs (AMD EPYC).", "BoltzTraP2, band interpolation and search for valleys (50 atoms, 64 bands, 49 irreducible k-points): 3 s on 4 vCPUs (AMD EPYC).", "Together these used 19 vCPU-hours."]}}